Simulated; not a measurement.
{"formula": "Sc2MgAu2Zn2Al", "space_group": "P-4m2", "property": "orbital make-up of the electronic states", "method": {"name": "r²SCAN, with Löwdin's projections of the states", "program": "our DFT code", "known_error": "In our tests on 61 crystals, our DFT code and VASP agreed within 0.05 eV on a centre and 1 point on a share nine times in ten, but another choice of orbitals often changes a share by 10 to 60% of itself, and typically moves a centre by 0.1 eV, or by 0.3 for an early metal's d and 0.7 for a metal's p."}, "notes": ["Our DFT code projects the states on free atoms' orbitals, made orthogonal by Löwdin's method, and our own script averages over energy, so counts and shares are approximate.", "A shell's centre is the mean energy of the middle 80% of its filled states, over all its element's atoms, and its marks are the means around their 10% and 90% points. Its count includes its share of the bonds, so a formally empty shell has one too.", "In our tests against measurement (in arXiv:1505.05245 and arXiv:2007.11150), r²SCAN put the d states of Zn and Cd 1.6 to 3.2 eV too high.", "Energies are from the Fermi level, and states are counted down to −12 eV, or −17 for Sc 3d, Zn 3d and Al 3p. A shell may have gaps between its marks, so its centre is a mean and needn't be a level. Weight in a distant band can pull a mark far out, and the centre too.", "Densities of states are of both spins, and are converged to about 5%, except beside narrow peaks and in dips. Those at the Fermi level are averaged over about 0.1 eV, so beside a steep edge they take in its tail.", "The rest of the states lies in shells that aren't named, such as most elements' outer s, or in no orbital, as between the atoms. Most metals' empty p shells aren't projected on, so their neighbours' counts and shares take in part of that weight.", "The d shell of Sc is wide enough to take in part of the neighbours' states, so its weight in the filled states and at the Fermi level can be too high.", "These states are calculated without spin–orbit coupling, which would split Au 5d."], "values": {"filled_shells": {"Sc 3d": {"electrons_per_atom": 2.3, "centre_eV": -2.19, "lower_mark_eV": -6.0, "upper_mark_eV": -0.3}, "Au 5d": {"electrons_per_atom": 9.6, "centre_eV": -5.42, "lower_mark_eV": -6.2, "upper_mark_eV": -4.4}, "Zn 3d": {"electrons_per_atom": 10.0, "centre_eV": -7.73, "lower_mark_eV": -7.8, "upper_mark_eV": -7.5}, "Al 3p": {"electrons_per_atom": 3.0, "centre_eV": -3.54, "lower_mark_eV": -7.2, "upper_mark_eV": -0.8}}, "states_at_the_fermi_level_per_eV_per_atom": 0.26, "mean_states_per_eV_per_atom_in_ranges_from_the_fermi_level": {"−1.5 to 0 eV": 0.43, "−0.3 to 0 eV": 0.33, "0 to 0.3 eV": 0.24, "0 to 1.5 eV": 0.34}, "shares_at_the_fermi_level_percent": {"Sc 3d": 47, "Al 3p": 10, "Au 5d": 5, "Zn 3d": 1, "the rest": 37}, "states_at_the_fermi_level_per_eV_per_atom_of_its_element": {"Sc 3d": 0.49, "Au 5d": 0.056, "Zn 3d": 0.006, "Al 3p": 0.21}}, "structure": {"cell": {"a": 4.594, "c": 6.553}, "sites": [["Sc", "1a", 0, 0, 0], ["Sc", "1c", 0.5, 0.5, 0.5], ["Mg", "1b", 0.5, 0.5, 0], ["Au", "2g", 0, 0.5, 0.2591], ["Zn", "2g", 0, 0.5, 0.746], ["Al", "1d", 0, 0, 0.5]], "relaxed_in": "r²SCAN", "starting_structure": "a calculated one from the Open Quantum Materials Database"}, "ground_state": {"method": "r²SCAN", "program": "our DFT code", "energy_above_hull_meV_per_atom": 41, "magnetic_order": "none"}, "notes_on_the_results": {"notes": ["Within 1.5 eV of the Fermi level the density of states, per eV and atom and averaged over about 0.1 eV, is highest (0.66) at the upper end of that range. Within 1.5 eV of the Fermi level it is lowest (0.21) at +1.05 eV."]}, "run_times": {"this_property": ["Our DFT code, r²SCAN single point with density of states (8 atoms, 384 k-points, 1,960-point k-mesh for the density of states): 65 s on 4 vCPUs (AMD EPYC)."]}}